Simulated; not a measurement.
{"formula": "C2H5Cu2N5O5S", "space_group": "P2_1/c", "property": "electric field gradients and quadrupole couplings", "method": {"name": "r²SCAN+rVV10", "program": "dft", "known_error": "In our tests on 74 crystals, none a known magnet or with a U, 83 quadrupole couplings lay typically 10% from the measured ones, but small ones can be far off, and in four salts with nearly degenerate d orbitals Fe's Mössbauer splittings were mostly 1.6 to 3 times too large."}, "notes": ["The gradients are for atoms at rest. Vzz is the tensor's principal value of largest size. A coupling is the size of eQVzz/h, for the isotope's tabulated quadrupole moment Q (Stone, IAEA, INDC(NDS)-0833, 2021). A site's number counts its element's sites in the structure's order.", "The gradients are those of the magnetic state, whose order, uneven filling of the orbitals or slight distortion can give a site a gradient or an asymmetry that the structure's symmetry forbids. Where it makes a site's atoms differ, the largest is given. An NQR line leaves out the hyperfine field of that order, which would split it.", "Our tests had no ²H, and no ¹⁴N in a molecule. Where water or a CH₃, NH₃ or NH₄ group turns, a measured coupling is an average, and can be far smaller.", "The remaining notes are on the crystal's structure and ground state.", "r²SCAN binds monovalent Cu in oxides too weakly against divalent Cu and the metal, by about 0.1 eV for each Cu atom in our test against measurement. So it makes Cu₂O unstable against CuO and Cu, though the real one is stable.", "Without a U, the gap in r²SCAN+rVV10 of a compound with moments on an open d shell can be several times too narrow.", "r²SCAN+rVV10 can choose the wrong magnetic order, or give one to a crystal that really has none."], "structure": {"cell": {"a": 8.03, "b": 12.109, "c": 9.255, "beta": 123.43}, "sites": [["Cu", "4e", 0.0679, 0.1069, 0.0952], ["Cu", "4e", 0.1767, 0.0361, 0.7889], ["C", "4e", 0.0621, 0.6682, 0.0554], ["C", "4e", 0.1517, 0.2391, 0.404], ["O", "4e", 0.0037, 0.5411, 0.6308], ["O", "4e", 0.3274, 0.055, 0.6838], ["O", "4e", 0.359, 0.5885, 0.5398], ["O", "4e", 0.3844, 0.6153, 0.8121], ["O", "4e", 0.3964, 0.0703, 0.2162], ["N", "4e", 0.0585, 0.6049, 0.1709], ["N", "4e", 0.0699, 0.2474, 0.9967], ["N", "4e", 0.0793, 0.1526, 0.3018], ["N", "4e", 0.1708, 0.6507, 0.9857], ["N", "4e", 0.2895, 0.1872, 0.9123], ["H", "4e", 0.1324, 0.5751, 0.7201], ["H", "4e", 0.216, 0.721, 0.9574], ["H", "4e", 0.2822, 0.5947, 0.0499], ["H", "4e", 0.3702, 0.2216, 0.8695], ["H", "4e", 0.3838, 0.1588, 0.0369], ["S", "4e", 0.4479, 0.5482, 0.7189]], "relaxed_in": "r²SCAN+rVV10", "starting_structure": "a measured one from the Crystallography Open Database"}, "values": {"sites": {"Cu1": {"Vzz_1e21_V_per_m2": -11.1, "asymmetry": 0.17, "Vzz_axis": "at 84° to its shortest bond (to N)", "isotope": "63Cu", "quadrupole_coupling_size_MHz": 59.2, "highest_NQR_line_MHz": 29.7}, "Cu2": {"Vzz_1e21_V_per_m2": -10.3, "asymmetry": 0.22, "Vzz_axis": "at 80° to its shortest bond (to O)", "isotope": "63Cu", "quadrupole_coupling_size_MHz": 55.0, "highest_NQR_line_MHz": 27.7}, "C1": {"Vzz_1e21_V_per_m2": 1.25, "asymmetry": 0.59}, "C2": {"Vzz_1e21_V_per_m2": 0.86, "asymmetry": 0.7}, "O1": {"Vzz_1e21_V_per_m2": 6.41, "asymmetry": 0.41, "isotope": "17O", "quadrupole_coupling_size_MHz": 3.97, "highest_NQR_line_MHz": 1.16}, "O2": {"Vzz_1e21_V_per_m2": 13.9, "asymmetry": 0.41, "isotope": "17O", "quadrupole_coupling_size_MHz": 8.59, "highest_NQR_line_MHz": 2.5}, "O3": {"Vzz_1e21_V_per_m2": 13.0, "asymmetry": 0.03, "isotope": "17O", "quadrupole_coupling_size_MHz": 8.02, "highest_NQR_line_MHz": 2.41}, "O4": {"Vzz_1e21_V_per_m2": 13.0, "asymmetry": 0.19, "isotope": "17O", "quadrupole_coupling_size_MHz": 8.08, "highest_NQR_line_MHz": 2.41}, "O5": {"Vzz_1e21_V_per_m2": 13.3, "asymmetry": 0.19, "isotope": "17O", "quadrupole_coupling_size_MHz": 8.25, "highest_NQR_line_MHz": 2.46}, "N1": {"Vzz_1e21_V_per_m2": 8.15, "asymmetry": 0.19, "isotope": "14N", "quadrupole_coupling_size_MHz": 4.03, "highest_NQR_line_MHz": 3.21}, "N2": {"Vzz_1e21_V_per_m2": 4.92, "asymmetry": 0.29, "isotope": "14N", "quadrupole_coupling_size_MHz": 2.43, "highest_NQR_line_MHz": 2.0}, "N3": {"Vzz_1e21_V_per_m2": 7.53, "asymmetry": 0.24, "isotope": "14N", "quadrupole_coupling_size_MHz": 3.72, "highest_NQR_line_MHz": 3.01}, "N4": {"Vzz_1e21_V_per_m2": -8.28, "asymmetry": 0.4, "isotope": "14N", "quadrupole_coupling_size_MHz": 4.09, "highest_NQR_line_MHz": 3.48}, "N5": {"Vzz_1e21_V_per_m2": -5.47, "asymmetry": 0.64, "isotope": "14N", "quadrupole_coupling_size_MHz": 2.7, "highest_NQR_line_MHz": 2.46}, "H1": {"Vzz_1e21_V_per_m2": 3.14, "asymmetry": 0.01, "isotope": "2H", "quadrupole_coupling_size_MHz": 0.217, "highest_NQR_line_MHz": 0.163}, "H2": {"Vzz_1e21_V_per_m2": 3.54, "asymmetry": 0.16, "isotope": "2H", "quadrupole_coupling_size_MHz": 0.245, "highest_NQR_line_MHz": 0.193}, "H3": {"Vzz_1e21_V_per_m2": 3.46, "asymmetry": 0.15, "isotope": "2H", "quadrupole_coupling_size_MHz": 0.239, "highest_NQR_line_MHz": 0.188}, "H4": {"Vzz_1e21_V_per_m2": 3.48, "asymmetry": 0.1, "isotope": "2H", "quadrupole_coupling_size_MHz": 0.24, "highest_NQR_line_MHz": 0.186}, "H5": {"Vzz_1e21_V_per_m2": 2.94, "asymmetry": 0.12, "isotope": "2H", "quadrupole_coupling_size_MHz": 0.203, "highest_NQR_line_MHz": 0.159}, "S": {"Vzz_1e21_V_per_m2": 1.98, "asymmetry": 0.8, "isotope": "33S", "quadrupole_coupling_size_MHz": 3.32, "highest_NQR_line_MHz": 1.83}}}, "ground_state": {"method": "r²SCAN+rVV10", "program": "dft", "energy_above_hull_meV_per_atom": 139, "magnetic_order": "antiferromagnetic"}, "notes_on_the_results": {"notes": ["By Löwdin's projections, Cu1's d orbitals hold 9.31 electrons, and dxy + dx²−y² − (dxz + dyz)/2 − dz² is −0.59, with z along the axis of Vzz; Cu2's d orbitals hold 9.32 electrons, and dxy + dx²−y² − (dxz + dyz)/2 − dz² is −0.58, with z along the axis of Vzz. These counts move charge from anions to cations, so they compare only between sites with like neighbours, and to about 0.03 electron. A positive imbalance makes Vzz more positive, but uneven p orbitals, which aren't counted, often outweigh it."]}, "run_times": {"this_property": ["r²SCAN+rVV10 single point with electric field gradients (80 atoms, 48 k-points, spin-polarised): 3.4 min on 16 vCPUs (AMD EPYC).", "r²SCAN+rVV10 single point (80 atoms, 48 k-points, spin-polarised): 4.0 min on 16 vCPUs (AMD EPYC).", "Together these used 2.0 vCPU-hours."]}}